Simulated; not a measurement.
{"formula": "Mg3RhCu2", "space_group": "P-3m1", "property": "electric field gradients and quadrupole couplings", "method": {"name": "r²SCAN", "program": "dft", "known_error": "In our tests on 74 crystals, 83 quadrupole couplings of various elements lay typically 10% from the measured ones, and within 25% four times in five, though small ones can be far off."}, "notes": ["The gradients are for atoms at rest. Vzz is the tensor's principal value of largest size. A coupling is the size of eQVzz/h, for the isotope's tabulated quadrupole moment Q (Stone, IAEA, INDC(NDS)-0833, 2021). A site's number counts its element's sites in the structure's order."], "caution": "Some of these results are doubtful; see the notes after them.", "values": {"sites": {"Mg1": {"Vzz_1e21_V_per_m2": -1.14, "asymmetry": 0.0, "isotope": "25Mg", "quadrupole_coupling_size_MHz": 5.5, "highest_NQR_line_MHz": 1.65}, "Mg2": {"Vzz_1e21_V_per_m2": 0.56, "asymmetry": 0.0, "isotope": "25Mg", "quadrupole_coupling_size_MHz": 2.72, "highest_NQR_line_MHz": 0.815}, "Rh": {"Vzz_1e21_V_per_m2": -2.07, "asymmetry": 0.0}, "Cu": {"Vzz_1e21_V_per_m2": 0.43, "asymmetry": 0.0, "Vzz_axis": "along c (towards a neighbouring Mg)", "isotope": "63Cu", "quadrupole_coupling_size_MHz": 2.3, "highest_NQR_line_MHz": 1.15}}}, "structure": {"cell": {"a": 4.386, "c": 5.397}, "sites": [["Mg", "1a", 0, 0, 0], ["Mg", "2d", "1/3", "2/3", 0.3323], ["Rh", "1b", 0, 0, 0.5], ["Cu", "2d", "1/3", "2/3", 0.8219]], "relaxed_in": "r²SCAN", "starting_structure": "a calculated one from the Alexandria database"}, "ground_state": {"method": "r²SCAN", "program": "dft", "energy_above_hull_meV_per_atom": 60, "magnetic_order": "none"}, "notes_on_the_results": {"notes": ["By Löwdin's projections, Cu's d orbitals hold 9.86 electrons, and dxy + dx²−y² − (dxz + dyz)/2 − dz² is 0.00, with z along the axis of Vzz. These counts move charge from anions to cations, so they compare only between sites with like neighbours, and to about 0.03 electron. A positive imbalance makes Vzz more positive, but uneven p orbitals, which aren't counted, often outweigh it.", "At Mg1, Mg2 and Rh, a coarser mesh of k-points may change the gradient by up to a quarter, or by 0.04 × 10²¹ V/m² where it is small."]}, "run_times": {"this_property": ["r²SCAN single point with electric field gradients (6 atoms, 4,500 k-points): 8 s on 16 vCPUs (AMD EPYC).", "r²SCAN single point with electric field gradients (6 atoms, 2,304 k-points): 12 s on 4 vCPUs (AMD EPYC).", "r²SCAN single point (6 atoms, 972 k-points): 28 s on 4 vCPUs (Intel Xeon).", "Together these used 4.8 vCPU-minutes."]}}